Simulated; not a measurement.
{"formula": "YB2", "space_group": "P6/mmm", "property": "relaxed structure and ground state", "method": {"name": "vdW-DF3-opt2", "program": "VASP 6.6.1", "in_general": "The crystal is relaxed with density functional theory in VASP, a plane-wave PAW code, using vdW-DF3-opt2, a nonlocal van der Waals functional, with spin. DFT starts from a learned potential's guess (PET-MAD or PET-OMat) where that lies near the starting structure, and from the starting structure too where the guess goes far. A few collinear magnetic orders are tried wherever a moment survives, and the relaxation keeps the starting symmetry unless such an order lowers it. All this is at 0 K, for perfectly ordered crystals, without zero-point energy, spin–orbit coupling or a Hubbard U. VASP gives the energies, forces and stresses, and our own optimiser moves the atoms and the cell, with the stress corrected for the finite cutoff."}, "structure": {"cell": {"a": 3.282, "c": 3.845}, "sites": [["Y", "1a", 0, 0, 0], ["B", "2d", "1/3", "2/3", 0.5]], "relaxed_in": "vdW-DF3-opt2", "starting_structure": "a measured one from the Crystallography Open Database", "before_relaxation": {"space_group": "P6/mmm", "cell": {"a": 3.304, "c": 3.846}, "sites": [["Y", "1a", 0, 0, 0], ["B", "2d", "1/3", "2/3", 0.5]]}}, "values": {"volume_Å3_per_atom": 11.96, "density_g_per_cm3": 5.12, "formation_energy_eV_per_atom": -0.637, "band_gap_eV": 0.0, "magnetic_order": "none"}, "measured": ["Measured at an unlisted temperature: a = 3.304 Å and c = 3.846 Å (High Temperatures-High Pressures 22, 453, 1990; COD 1510853). The relaxed volume is 1.4% smaller."], "notes_on_the_results": {"notes": ["Relaxed YB₂: space group P6/mmm, 3 atoms in the primitive cell, 11.96 Å³ per atom, 5.12 g/cm³", "Neighbours: Y has 12 B at 2.70 Å and 6 Y at 3.28 Å. B has 3 B at 1.89 Å and 6 Y at 2.70 Å.", "Formation energy: −0.637 eV per atom, from hcp Y (space group P6_3/mmc) and α-rhombohedral B (space group R-3m).", "Magnetism: no moments. No lower state came from starting with parallel spins.", "Band gap (vdW-DF3-opt2): none, so it is a metal. The density of states at the Fermi level, averaged over about 0.1 eV, is 0.32 per eV per atom."]}, "run_times": {"this_calculation": ["VASP, vdW-DF3-opt2 single point, 3 runs (3 atoms, light settings): from 17 s (800 k-points) to 23 s (800 k-points, spin-polarised) on 16 vCPUs (AMD EPYC), summing to 59 s.", "The learned potential PET-OMat, finite-difference Hessian to precondition DFT's relaxation, 2 runs (3 atoms): 9 to 10 s each on 4 vCPUs (Intel Xeon).", "VASP, vdW-DF3-opt2 relaxation, 2 runs (3 atoms, 3 steps): 50 s (648 k-points) and 74 s (3,584 k-points) on 16 vCPUs (AMD EPYC).", "VASP, vdW-DF3-opt2 single point with band energies (3 atoms, 1,440 k-points, bands at 248 k-points): 26 s on 16 vCPUs (AMD EPYC).", "Together these used 57 vCPU-minutes."]}}